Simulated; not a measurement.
{"formula": "La2Ti2O7", "space_group": "P2_1", "property": "point defect", "of": {"defect": "La vacancy", "site": ["La", "2a", 0.2267, 0.5906, 0.4026]}, "method": {"name": "r²SCAN supercell at one k-point, searched from several starting structures in PBEsol, corrected for its size, and set against HSE06's band edges, with the energies of the states that are stable or nearly so from a larger supercell of 176 atoms", "program": "VASP 6.6.1, with our DFT code for the band edges and the permittivity, and pydefect 0.10.1 for the correction", "known_error": "This sort of defect wasn't checked systematically, but donors' levels deeper than 0.1 eV were 0.4 eV from measured ones on average, and anion vacancies' 0.6 eV; formation energies were 0.5 eV off for Schottky and Frenkel pairs, nearly all in halides, and a like calculation of neutral oxygen vacancies was 0.8 eV off; those tests had no larger supercell."}, "notes": ["The remaining notes are on the crystal's structure and ground state.", "In a wide-gap oxide of Ti, V, Nb, Ta, Mo or W, the gap in r²SCAN is typically 0 to 15% below the measured edge of absorption, by our tests."], "caution": "Some of these results are doubtful; see the notes after them.", "structure": {"cell": {"a": 7.784, "b": 5.564, "c": 13.078, "beta": 98.57}, "sites": [["La", "2a", 0.1474, 0, 0.0819], ["La", "2a", 0.2267, 0.5906, 0.4026], ["La", "2a", 0.2792, 0.0963, 0.6148], ["La", "2a", 0.3505, 0.5429, 0.8894], ["Ti", "2a", 0.0318, 0.5845, 0.6193], ["Ti", "2a", 0.0775, 0.0533, 0.8225], ["Ti", "2a", 0.4168, 0.5491, 0.1741], ["Ti", "2a", 0.4726, 0.0858, 0.379], ["O", "2a", 0.0334, 0.3308, 0.5178], ["O", "2a", 0.0297, 0.8959, 0.686], ["O", "2a", 0.0864, 0.7929, 0.9076], ["O", "2a", 0.1033, 0.3861, 0.7266], ["O", "2a", 0.1216, 0.2734, 0.9303], ["O", "2a", 0.1741, 0.6319, 0.1952], ["O", "2a", 0.2233, 0.0508, 0.3924], ["O", "2a", 0.2733, 0.6612, 0.5932], ["O", "2a", 0.3274, 0.0217, 0.8084], ["O", "2a", 0.3834, 0.2782, 0.1028], ["O", "2a", 0.4033, 0.7633, 0.0611], ["O", "2a", 0.4381, 0.4001, 0.3154], ["O", "2a", 0.476, 0.3302, 0.5197], ["O", "2a", 0.4897, 0.8919, 0.2704]], "relaxed_in": "r²SCAN", "starting_structure": "a measured one from the Crystallography Open Database"}, "values": {"host_band_gap_eV": 4.48, "stable_charges": [3, 2, 1, -1, -3], "further_charges_may_be_stable": true, "transition_levels": [{"charges": "+3/+2", "above_valence_band_eV": 0.43, "below_conduction_band_eV": 4.05}, {"charges": "+2/+1", "above_valence_band_eV": 0.95, "below_conduction_band_eV": 3.54}, {"charges": "+1/-1", "above_valence_band_eV": 1.01, "below_conduction_band_eV": 3.47}, {"charges": "-1/-3", "above_valence_band_eV": 1.18, "below_conduction_band_eV": 3.3}], "formation_energy_with_fermi_level_at_valence_band_top_eV": {"+3": 2.66, "+2": 3.1, "+1": 4.04, "0": 5.09, "-1": 6.07, "-3": 8.43}, "formation_energy_with_fermi_level_in_mid_gap_eV": 1.71, "growth_for_these_energies": {"favours_the_defect": "most", "chemical_potentials_from_elements_at_0_K_eV": {"La": -8.33}, "in_equilibrium_with": ["O₂ gas at 1000 K and 1 bar", "solid La₂Ti₄O₁₁ (structure by analogy)"]}, "opposite_growth": {"chemical_potentials_from_elements_at_0_K_eV": {"La": -2.7}, "in_equilibrium_with": ["solid La₅Ti₅O₁₇", "solid La₂TiO₅ from the Materials Project"], "adds_to_formation_energy_eV": 5.63}, "unpaired_electrons": {"+3": 0, "+2": 1, "+1": 0, "-1": 0, "-3": 0}}, "ground_state": {"method": "r²SCAN", "program": "our DFT code", "energy_above_hull_meV_per_atom": 0, "magnetic_order": "none"}, "notes_on_the_results": {"notes": ["Charges from +3 to −3 were calculated, in a supercell of 88 atoms whose images lie 9.6 Å apart. There, at one mean-value k-point, away from Γ, VASP relaxed 208 defect structures with PBEsol, and then, with r²SCAN, the best at each charge that the defect held. A relaxation stops, often at its first step in the second functional, once it is predicted to gain under 4 meV more in the first or 8 meV in the second, and that gain is counted. One that runs out of steps may have up to 50 meV left. The size correction (after Kumagai and Oba) uses a static permittivity of 39 to 93 by axis. Each of three sites of La had its own search through the charges. The numbers here are for the site La2, on which the defect costs least in r²SCAN, to within 0.1 eV, in mid-gap. Of the four sites that La has, only three were calculated.", "Aligned by the mean electrostatic potential, HSE06's valence-band top lies 0.69 eV below r²SCAN's, and its conduction-band bottom 0.50 eV above r²SCAN's, whose gap is 3.30 eV with the supercell's settings. Unless it is said below, a deep level stays put while those edges move, so its depth changes by that edge's shift.", "With r²SCAN, VASP also relaxed the states that are stable or nearly so in a larger supercell, of 176 atoms whose images lie 13.6 Å apart, and corrected them likewise. That changed their energies by +0.23 eV at +3, +0.05 eV at +2, −0.02 eV at +1, +0.12 eV at 0, +0.05 eV at −1, −0.09 eV at −2, +0.03 eV at −2 with the hole trapped and +0.04 eV at −3. The results include those changes, while the structures, the relaxation that follows a capture and any other state's energy are the first cell's. Counting from the valence-band top, the first cell alone gave (+3/+2) at 0.61 eV; (+2/0) at 0.96 eV; (0/−1) at 1.05 eV; (−1/−3) at 1.19 eV. A still larger cell might move (+3/+2) by up to as much again, either way.", "The level (+1/−1) takes more than one electron at once, but there the charge 0 lies 0.03 eV higher, so near that a negative U isn't shown. The level (−1/−3) takes more than one electron at once (negative U), and there the charge −2 lies 0.30 eV higher with its hole self-trapped (and its self-interaction taken out).", "At a charge of −3, its 9 nearest O (at first 2.39 to 2.76 Å away) move about 0.1 Å outwards. At a charge of −1, one O atom nearby moves 1.0 Å, and then has 1 O at 1.48 Å. At a charge of +1, one O atom nearby moves 1.0 Å, and then has 1 O at 1.48 Å, while 2 other O atoms move 0.6 to 0.9 Å, and 4 atoms have between them formed 2 O–O bonds of 1.48 Å. At a charge of +2, with one unpaired electron and 80% of the atoms' spin on two O, one O atom nearby moves 1.0 Å towards the site, and then has 1 O at 1.34 Å, while 2 other O atoms move 0.7 to 0.9 Å towards the site, and 4 atoms have between them formed 2 O–O bonds of 1.34 to 1.46 Å. At a charge of +3, one O atom nearby moves 1.8 Å towards the site, and then has 2 O at 1.44 to 1.47 Å, while 3 other O atoms move 1.1 to 1.3 Å, and 5 atoms have between them formed 3 O–O bonds of 1.44 to 1.47 Å.", "At a charge of +1 the defect can capture an electron from the conduction-band bottom, which frees 3.44 eV. Its luminescence isn't settled, since with the atoms held the charge of 0 didn't stay on the defect, so these numbers are only for information. The atoms then move, by 7.0 amu^½ Å in mass-weighted distance, and give 3.45 eV to phonons, which is more than that, so it gives off no light. Of that relaxation, 0.19 eV is the correction for the cell's size, mostly for the ions' polarisation beyond it. The motion and its forces are only those within the cell. By the forces that set off that motion, the phonons' mean energy is 11 meV, and so the Huang–Rhys factor is 302. The two states' parabolas cross 0.00 eV up, which is the classical barrier to capture without light. Any error in HSE06's gap passes into these energies. This capture is at the level (+1/0), 1.05 eV above the valence-band top and 3.44 eV below the conduction-band bottom. That isn't among the levels above, since the state at a charge of 0 misses being stable by 0.03 eV where it comes nearest. In that state, with one unpaired electron and 81% of the atoms' spin on two O, one O atom nearby moves 1.1 Å, and then has 1 O at 1.34 Å, while one other O atom moves 0.6 Å towards the site.", "At a charge of +1 at least one starting structure didn't settle, or rearranged the whole cell, and is left out. At a charge of −1 or above, the vacancy's holes can bond the anions around it in many ways. So further starting structures brought those anions together, or moved one towards the empty site. The most promising new structures, if any, were also relaxed in r²SCAN, and count where it finds them clearly lower. A still lower one isn't ruled out.", "The levels on the other sites are only for information, and are from r²SCAN's energies in the first supercell, counted from HSE06's valence-band top. On La3 it costs 0.34 eV more in mid-gap, and has (+2/+1) at 1.02 eV; (+1/−3) at 1.16 eV. On La4 it costs 1.21 eV more in mid-gap, and has (+3/+2) at 1.00 eV; (+2/−3) at 1.31 eV. Another site is within 0.1 eV of the cheapest somewhere in the gap, and its donor and acceptor levels may differ from the reported site's by over 0.25 eV, so the real crystal may have both sites' levels.", "With the Fermi level at the valence-band top, the formation energy is 7.55 eV at a charge of −2. By these runs that charge is never stable.", "O₂ is taken as no richer than at 1000 K and 1 bar, and all else is at 0 K. With the Fermi level less than 1.67 eV below the conduction-band bottom its energy is below zero, so it would form until it had pushed the Fermi level back.", "The level (+3/+2) lies inside r²SCAN's own valence band, and would leave the gap if it moved with that edge to HSE06's. By this method, the last hole at a charge of +3 is bound hardly more deeply, if at all, than one that traps itself in the perfect crystal, which gains 0.61 eV with its self-interaction avoided. So it may belong or pass to the host, and that charge may not be stable. Only the nearest neighbours are listed, so longer bonds may be left out. An element's sites are numbered in the order in which the structure lists them. In such a compound of Ti, HSE06's gap may be too wide as well as too narrow, and the levels' depths err with it. The edges' error also passes into the formation energies of charged states, and of those with a shallow or localised carrier."]}, "run_times": {"this_property": ["Our DFT code, r²SCAN single point (44 atoms, 18 k-points): 28 s on 4 vCPUs (Intel Xeon 6975P-C).", "Our DFT code, HSE06 single point with band energies (44 atoms, 12 k-points, bands at 7 k-points): 14 min on 16 vCPUs (AMD EPYC).", "Our DFT code, r²SCAN single point with band energies (44 atoms, 36 k-points, bands at 4 k-points): 53 s on 4 vCPUs (AMD EPYC 9R45).", "Our DFT code, r²SCAN DFPT Γ-point phonons, permittivity and Born charges with their ground state (44 atoms, 18 k-points, further k-points of its own for the field's response): 3.8 min on 16 vCPUs (AMD EPYC).", "Our DFT code, r²SCAN DFPT Γ-point phonons with their ground state (44 atoms, 72 k-points): 27 min on 16 vCPUs (AMD EPYC).", "pydefect, finite-size charge corrections, 263 runs: 2 to 10 s each on 4 vCPUs, summing to 12 min.", "Its runs, timed or not, include those on the perfect crystal, and any on an element, but not those behind its hull of competing phases."]}}